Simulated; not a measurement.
{"formula": "Pt9Sn2Bi", "space_group": "P4/mmm", "property": "electric field gradients and quadrupole couplings", "method": {"name": "r²SCAN", "program": "dft", "known_error": "These runs use's own PAW data, which differ from the ground state's."}, "notes": ["Spin–orbit coupling is left out, which can move the gradients at and beside Pt, Sn and Bi. In our tests it moved some heavy elements' by next to nothing, and Bi's in Bi₂Se₃ by over half."], "structure": {"cell": {"a": 4.068, "c": 12.156}, "sites": [["Pt", "1a", 0, 0, 0], ["Pt", "2e", 0, 0.5, 0.5], ["Pt", "2g", 0, 0, 0.3361], ["Pt", "4i", 0, 0.5, 0.1756], ["Sn", "2h", 0.5, 0.5, 0.3377], ["Bi", "1c", 0.5, 0.5, 0]], "relaxed_in": "r²SCAN", "starting_structure": "a calculated one from the Alexandria database"}, "values": {"sites": {"Pt1": {"Vzz_1e21_V_per_m2": -18.2, "asymmetry": 0.0}, "Pt2": {"Vzz_1e21_V_per_m2": -17.5, "asymmetry": 0.07}, "Pt3": {"Vzz_1e21_V_per_m2": -16.2, "asymmetry": 0.0}, "Pt4": {"Vzz_1e21_V_per_m2": -17.3, "asymmetry": 0.16}, "Sn": {"Vzz_1e21_V_per_m2": -1.77, "asymmetry": 0.0}, "Bi": {"Vzz_1e21_V_per_m2": 11.5, "asymmetry": 0.0, "Vzz_axis": "along c", "isotope": "209Bi", "quadrupole_coupling_size_MHz": 117, "highest_NQR_line_MHz": 19.5}}}, "ground_state": {"method": "r²SCAN", "program": "dft", "energy_above_hull_meV_per_atom": 66, "magnetic_order": "none"}, "notes_on_the_results": {"notes": ["The gradients are for atoms at rest. Vzz is the tensor's principal value of largest size. A coupling is the size of eQVzz/h, for the isotope's tabulated quadrupole moment Q (Stone, IAEA, INDC(NDS)-0833, 2021, and for Bi arXiv:2503.19488). A site's number counts its element's sites in the structure's order.", "By Löwdin's projections in the DFT code, Bi's p orbital along the axis of Vzz holds 0.95 electrons, and the two across it 1.00 each on average. These counts move charge from anions to cations, so they compare only between sites with like neighbours, and to about 0.03 electron. In our tests an imbalance of under 0.2 electron followed the gradient poorly.", "The gradient at Pt1, Pt2, Pt3 and Pt4 is what is left of large parts that cancel.", "At Pt1, Pt2, Pt3, Pt4 and Sn, a coarser mesh of k-points may change the gradient by up to a quarter, or by 0.04 × 10²¹ V/m² where it is small.", "We haven't compared a gradient at Pt1, Pt2, Pt3 and Pt4 with measurement, so the known error doesn't cover it.", "The remaining notes are on the crystal's structure and ground state.", "Spin–orbit coupling takes the ground state's density of states at the Fermi level from 0.30 to 0.37 per eV per atom."]}, "run_times": {"this_property": ["r²SCAN single point with electric field gradients (12 atoms, 968 k-points): 41 s on 4 vCPUs (Intel Xeon).", "r²SCAN single point with electric field gradients on a coarser k-mesh as a check (12 atoms, 432 k-points): 43 s on 4 vCPUs (Intel Xeon).", "r²SCAN single point (12 atoms, 432 k-points): 38 s on 4 vCPUs (Intel Xeon).", "Together these used 8.1 vCPU-minutes."]}}